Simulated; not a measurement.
{"series": "A metal's adatom takes a ligand from the terrace and desorbs (the metal and its face: Ti on Ti(0001); the atoms of that element that it already has: 3; its other ligands, which are O atoms: 0; the atoms of that element on the cell's terrace: 1)", "what_changes": "the element that it takes", "about": "These values are gathered from the members' own records, and the series may have further members that aren't given here. A pair of members is compared in the methods that have both. The methods disagree on it if two put it in opposite orders, each by more than any stated margin, and it's otherwise too close to tell if one is within that margin. Signs are counted likewise. A percentage is null where the mean size is within the margin. Agreement between methods doesn't show that they're right.", "quantities": [{"quantity": "the barrier to the ligand's uptake, from the lowest earlier minimum, in eV", "methods_and_checks": ["Plane-wave PAW DFT on slabs in the DFT code, with no zero-point terms. A learned potential proposed the structures, r²SCAN+rVV10 converged them, and any other method is a single point on those. This sort of step hasn't been checked against measurements. In a related check of 14 measured bonds of H, O, Cl and I atoms to metals, r²SCAN+rVV10 overbound by a mean 12% (28% in the four with a halogen), where RPBE erred by 5%. The methods' agreement is therefore also counted without them. Each member's path starts from just one arrangement. So a difference of several tenths of an eV, or as much as a barrier itself, may only reflect the side from which the ligand comes, or a missed path."], "members": [{"member": "F", "note": "Its own record lists a doubt. The barrier counts from before a move of 1.9 Å to the path's start, whose own saddle wasn't located. ", "rev-vdW-DF2": 0.64, "RPBE": 0.56}, {"member": "Cl", "note": "No path was found. It counts from a form of the surface 0.23 eV below the prepared one. One of its adsorbed product's ligands still sits in a hollow of the terrace."}, {"member": "Br", "note": "No path was found."}, {"member": "I", "note": "Its own record lists a doubt. It counts from a form of the surface 0.10 eV below the prepared one. One of its adsorbed product's ligands still sits in a hollow of the terrace. The barrier counts from before a move of 1.2 Å to the path's start, whose own saddle wasn't located. ", "r²SCAN+rVV10": 0.52, "rev-vdW-DF2": 0.48, "RPBE": 0.58}]}, {"quantity": "the reaction energy of the ligand's uptake, to the lowest adsorbed product found, in eV", "methods_and_checks": ["Plane-wave PAW DFT on slabs in the DFT code, with no zero-point terms. A learned potential proposed the structures, r²SCAN+rVV10 converged them, and any other method is a single point on those. This sort of step hasn't been checked against measurements. In a related check of 14 measured bonds of H, O, Cl and I atoms to metals, r²SCAN+rVV10 overbound by a mean 12% (28% in the four with a halogen), where RPBE erred by 5%. The methods' agreement is therefore also counted without them."], "members": [{"member": "F", "note": "Its own record lists a doubt.", "r²SCAN+rVV10": 0.33, "rev-vdW-DF2": 0.17, "RPBE": -0.01}, {"member": "Cl", "note": "Its own record lists a doubt. It counts from a form of the surface 0.23 eV below the prepared one. One of its adsorbed product's ligands still sits in a hollow of the terrace.", "r²SCAN+rVV10": 0.55, "rev-vdW-DF2": 0.46}, {"member": "Br", "note": "No minimum of the adsorbed product was found."}, {"member": "I", "note": "Its own record lists a doubt. It counts from a form of the surface 0.10 eV below the prepared one. One of its adsorbed product's ligands still sits in a hollow of the terrace.", "r²SCAN+rVV10": 0.45, "rev-vdW-DF2": 0.49, "RPBE": 0.55}]}, {"quantity": "the desorption energy of the lowest adsorbed product found, in eV", "methods_and_checks": ["Plane-wave PAW DFT on slabs in the DFT code, with no zero-point terms. A learned potential proposed the structures, r²SCAN+rVV10 converged them, and any other method is a single point on those. This sort of step hasn't been checked against measurements. In a related check of 14 measured bonds of H, O, Cl and I atoms to metals, r²SCAN+rVV10 overbound by a mean 12% (28% in the four with a halogen), where RPBE erred by 5%. The methods' agreement is therefore also counted without them."], "members": [{"member": "F", "note": "Its own record lists a doubt.", "r²SCAN+rVV10": 3.81, "rev-vdW-DF2": 3.91, "RPBE": 2.32}, {"member": "Cl", "note": "Its own record lists a doubt. One of its adsorbed product's ligands still sits in a hollow of the terrace.", "r²SCAN+rVV10": 5.25, "rev-vdW-DF2": 5.26, "RPBE": 3.19}, {"member": "Br", "note": "No minimum of the adsorbed product was found."}, {"member": "I", "note": "Its own record lists a doubt. One of its adsorbed product's ligands still sits in a hollow of the terrace.", "r²SCAN+rVV10": 6.38, "rev-vdW-DF2": 6.21, "RPBE": 4.14}], "agreement": {"margin": 0.03, "rev-vdW-DF2 against r²SCAN+rVV10": {"on_each_member's_sign": {"agree": 3, "disagree": 0}, "on_each_pair's_order": {"agree": 3, "disagree": 0}, "mean_difference": -0.02, "mean_absolute_difference_as_percent_of_the_mean_size": 1.8, "mean_absolute_difference_in_changes_between_members_as_percent_of_their_mean_size": 10.5}, "RPBE against r²SCAN+rVV10": {"on_each_member's_sign": {"agree": 3, "disagree": 0}, "on_each_pair's_order": {"agree": 3, "disagree": 0}, "mean_difference": -1.93, "mean_absolute_difference_as_percent_of_the_mean_size": 37.5, "mean_absolute_difference_in_changes_between_members_as_percent_of_their_mean_size": 29.2}}}, {"quantity": "the reaction energy, to the product in the gas, in eV", "methods_and_checks": ["Plane-wave PAW DFT on slabs in the DFT code, with no zero-point terms. A learned potential proposed the structures, r²SCAN+rVV10 converged them, and any other method is a single point on those. This sort of step hasn't been checked against measurements. In a related check of 14 measured bonds of H, O, Cl and I atoms to metals, r²SCAN+rVV10 overbound by a mean 12% (28% in the four with a halogen), where RPBE erred by 5%. The methods' agreement is therefore also counted without them."], "members": [{"member": "F", "note": "Its own record lists a doubt.", "r²SCAN+rVV10": 4.14, "rev-vdW-DF2": 4.09, "RPBE": 2.31}, {"member": "Cl", "note": "Its own record lists a doubt. It counts from a form of the surface 0.23 eV below the prepared one. One of its adsorbed product's ligands still sits in a hollow of the terrace.", "r²SCAN+rVV10": 5.8, "rev-vdW-DF2": 5.72, "RPBE": 3.78}, {"member": "Br", "note": "Its value was withheld."}, {"member": "I", "note": "Its own record lists a doubt. It counts from a form of the surface 0.10 eV below the prepared one. One of its adsorbed product's ligands still sits in a hollow of the terrace.", "r²SCAN+rVV10": 6.83, "rev-vdW-DF2": 6.7, "RPBE": 4.69}], "agreement": {"margin": 0.03, "rev-vdW-DF2 against r²SCAN+rVV10": {"on_each_member's_sign": {"agree": 3, "disagree": 0}, "on_each_pair's_order": {"agree": 3, "disagree": 0}, "mean_difference": -0.0867, "mean_absolute_difference_as_percent_of_the_mean_size": 1.6, "mean_absolute_difference_in_changes_between_members_as_percent_of_their_mean_size": 3.0}, "RPBE against r²SCAN+rVV10": {"on_each_member's_sign": {"agree": 3, "disagree": 0}, "on_each_pair's_order": {"agree": 3, "disagree": 0}, "mean_difference": -2.0, "mean_absolute_difference_as_percent_of_the_mean_size": 35.7, "mean_absolute_difference_in_changes_between_members_as_percent_of_their_mean_size": 11.5}}}]}